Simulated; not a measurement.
{"formula": "Rb5O2F", "space_group": "Cmcm", "property": "orbital make-up of the electronic states", "method": {"name": "r²SCAN+rVV10, with Löwdin's projections of the states", "program": "our DFT code", "known_error": "In our tests on 61 crystals, our DFT code and VASP agreed within 0.05 eV on a centre and 1 point on a share nine times in ten, but another choice of orbitals often changes a share by 10 to 60% of itself, and typically moves a centre by 0.1 eV, or by 0.3 for an early metal's d and 0.7 for a metal's p."}, "notes": ["Our DFT code projects the states on free atoms' orbitals, made orthogonal by Löwdin's method, and our own script averages over energy, so counts and shares are approximate.", "A shell's centre is the mean energy of the middle 80% of its filled states, over all its element's atoms, and its marks are the means around their 10% and 90% points. Its count includes its share of the bonds, so a formally empty shell has one too.", "What a shell has below the lowest energy that is counted, as in the 2s bands of N, O and F, is left out, so its count can be short.", "Energies are from the valence-band top, and states are counted down to −12 eV, or −17 for Rb 4p. A shell may have gaps between its marks, so its centre is a mean and needn't be a level. Weight in a distant band can pull a mark far out, and the centre too.", "The shares of the highest filled and the lowest empty state are means over any states that are degenerate with them. Those within 0.3 eV can differ, since a flatter band nearby can outweigh that state.", "These states are calculated without spin–orbit coupling, which would split Rb 4p."], "caution": "Some of these results are doubtful; see the notes after them.", "structure": {"cell": {"a": 5.277, "b": 13.943, "c": 13.545}, "sites": [["Rb", "4c", 0, 0.221, 0.25], ["Rb", "8f", 0, 0.0493, 0.613], ["Rb", "8f", 0, 0.3004, 0.5675], ["O", "8f", 0, 0.1366, 0.0638], ["F", "4c", 0, 0.8006, 0.25]], "relaxed_in": "r²SCAN+rVV10", "starting_structure": "a calculated one from the Alexandria database"}, "values": {"filled_shells": {"Rb 4p": {"electrons_per_atom": 6.0, "centre_eV": -11.12, "lower_mark_eV": -11.6, "upper_mark_eV": -10.5}, "O 2p": {"electrons_per_atom": 5.4, "centre_eV": -0.31, "lower_mark_eV": -0.6, "upper_mark_eV": -0.1}, "F 2p": {"electrons_per_atom": 5.9, "centre_eV": -4.35, "lower_mark_eV": -4.5, "upper_mark_eV": -4.3}}, "shares_within_0.3_eV_of_the_valence_band_top_percent": {"O 2p": 91, "the rest": 9}, "shares_within_0.3_eV_of_the_conduction_band_bottom_percent": {"O 2p": 9, "the rest": 90}, "shares_of_the_highest_filled_state_percent": {"O 2p": 92, "the rest": 8}, "shares_of_the_lowest_empty_state_percent": {"O 2p": 4, "the rest": 96}}, "ground_state": {"method": "r²SCAN+rVV10", "program": "our DFT code", "energy_above_hull_meV_per_atom": 82, "magnetic_order": "none"}, "notes_on_the_results": {"notes": ["The highest energy at which Rb 4p holds most of the states is −10.22 eV, and the next band begins 5.75 eV above that.", "The rest of the states lies in shells that aren't named, such as most elements' outer s, or in no orbital, as between the atoms. At the conduction-band bottom it is so large that the named shells are a poor description. Most metals' empty p shells aren't projected on, so their neighbours' counts and shares take in part of that weight.", "The remaining notes are on the crystal's structure and ground state.", "In r²SCAN+rVV10, a gap as narrow as this crystal's is often half the real one, or less."]}, "run_times": {"this_property": ["Our DFT code, r²SCAN+rVV10 single point with density of states (16 atoms, 108 k-points, 484-point k-mesh for the density of states): 74 s on 16 vCPUs (Intel Xeon)."]}}